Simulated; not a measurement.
{"step": "SiHBr3* → SiHBr2* + Br*", "face": "NbSi₂(10-12)", "about": "Part of a network of reactions for the thermal atomic layer deposition of NbSi2 on itself. The slab was cut from the crystal at rev-vdW-DF2's lattice (a = 4.810, c = 6.607 Å), and is 7.6 Å thick, with its lowest 52% of atoms held and Si outermost. In rev-vdW-DF2 it had the lowest surface energy, by only 1 to 3%, of 24 endings of 6 low-index faces that aren't polar, each in its smallest cell, at chemical potentials midway between those of the film's equilibria with its two neighbouring solids. In rev-vdW-DF2's tests of this slab with Cl, CO and an adatom, a finer k-mesh than the energies' moved an energy of adsorption by up to 0.006 eV (0.5%), a wider cell (where the site was the same) by 0.01 eV (1.0%), and more held layers by 0.03 eV (2.5%), where the percentages are of those energies' mean size.", "method": "Plane-wave PAW DFT in our DFT code. rev-vdW-DF2 made the structures and vibrations, from starts that learned potentials proposed, and r²SCAN+rVV10, optB88-vdW and RPBE are single points on those structures. optB88-vdW is close kin to rev-vdW-DF2, so their agreement shows little, and RPBE has no dispersion, so it binds large fragments too weakly. A star marks what is adsorbed. Each fragment is alone in its cell on a clean face, where a film that grows is crowded and rough. Energies are electronic, with no zero-point energy unless they say so. The slab is Nb27Si60, with its lowest 45 atoms held, in a cell of 1.53 nm² by 25 Å, with a dipole correction. Its k-mesh is 2×2 shifted for structures and 3×3 shifted for energies, which are extrapolated from a Gaussian smearing of 0.2 eV. Each energy had a search for lower electronic states. rev-vdW-DF2's also tested for a magnet, and the other methods have spin only where it found one. Wavenumbers are with the slab held still, so by the reduced mass the stretch of a bond to one of its atoms is too low, by up to about half where that atom is much the lighter. Reactants and products are each at their lowest found, and apart, from runs that aren't among those timed here. For a metal complex that any cycle doses, a whole silane, H2, O2, O3 and N2O, that is only among the forms in which it lands from the gas. Free molecules and solids were relaxed in rev-vdW-DF2 too, in cells and meshes of their own, and each method has one cutoff for them and the slab. Atoms count as bonded within 1.22 times the sum of their covalent radii plus 0.1 Å, and hollows of different stacking aren't told apart.", "search": "The learned potential PET-MAD began 36 scans and 80 guesses with the bonds half made, and refined the lowest, which it also tried at 24 other places. Another learned potential climbed from 32 copies of the lowest tops. DFT tried 3 of the lowest paths, and a lower one may exist. Moves between sites and conformers are taken to be faster than the step. One calculator jumped between all these structures, which is the likely cause of any warning on its trajectory's energy.", "known_errors": ["Against 15 barriers of small molecules on Ru, Rh, Ir and NiAl, derived from measurements (three are those of functionals that match molecular beams, one of them RPBE), the mean absolute error was 0.41 eV (46% of the mean size) in rev-vdW-DF2, 0.50 (55%) in r²SCAN+rVV10, 0.35 (39%) in optB88-vdW and 0.16 (18%) in RPBE. On average rev-vdW-DF2 put the 7 from the gas 0.56 eV (77%) too low, the 5 splittings on the surface 0.29 eV (31%) too low and the 3 recombinations 0.28 eV (22%) too high. In rev-vdW-DF2, 29 differences between them of over 0.2 eV (0.87 on average) were 58% off, and 86% had the right sign. So rev-vdW-DF2 missed our pass mark (0.2 eV and 25%, with differences under 50% off and 85% right in sign). RPBE met it. Trends between faces are barely tested. No measured case had a halogen, a precursor or a large ligand, or was on Mo or a silicide.", "A random 162 steps were searched again on PET-MAD alone, about three times as hard and from another seed. In rev-vdW-DF2 its top was over 0.1 eV lower (about 14% of a typical barrier) in 24, and that much higher in 11. Only 10 of the lower ones were converged saddles that lead to the products, and those were at most 0.5 eV lower.", "As a test of the program alone, VASP made r²SCAN+rVV10 single points on the same structures for 1099 steps of smaller fragments without spin. Its barriers differed from our DFT code's by a mean 0.004 eV (0.6% of their mean size), and by at most 0.03."], "outcome": "The top is a saddle that was converged on DFT's forces, with a negative curvature along its mode. DFT relaxations from its two sides gave the structures before and after it. Those could stop at 0.05 eV/Å, so either may be a shelf and no true minimum.", "top_above_the_reactants_eV": {"r²SCAN+rVV10": 0.31, "optB88-vdW": 0.32, "RPBE": 0.4}, "top_above_the_free_molecule_eV": {"r²SCAN+rVV10": -0.16, "optB88-vdW": -0.24, "RPBE": 0.74, "signs": "differ, but only by RPBE's"}, "reaction_energy_eV": {"rev-vdW-DF2": -1.35, "r²SCAN+rVV10": -1.33, "optB88-vdW": -1.15, "RPBE": -0.99, "range": "0.36 eV, 30% of their mean size (0.20 eV without RPBE)", "signs": "agree"}, "rates": {"about": "By transition-state theory, at kT/h over the highest in free energy of the top and the two sides, with no tunnelling, diffusion or count of equivalent paths. Where two fragments meet, a constant is per site, and is to be multiplied by both coverages. The adsorbate's atoms vibrate harmonically on a rigid slab, with imaginary modes and those under 50 cm⁻¹ raised to that, which understates the entropy of what is loosely bound.", "°C": [200, 300, 400], "forward": {"rev-vdW-DF2_zero_point_change_to_the_top_eV": -0.02, "rev-vdW-DF2_prefactor_over_the_top_at_300_°C_per_s": "1.5e+12", "log10_rate_constant_per_s": {"rev-vdW-DF2": [9.9, 10.3, 10.6], "r²SCAN+rVV10": [9.1, 9.6, 10.0], "optB88-vdW": [9.0, 9.5, 9.9], "RPBE": [8.1, 8.9, 9.4], "range": [1.8, 1.4, 1.2], "range_without_RPBE": [0.9, 0.8, 0.7]}}, "backward": {"rev-vdW-DF2_zero_point_change_to_the_top_eV": 0.0, "rev-vdW-DF2_prefactor_over_the_top_at_300_°C_per_s": "3.6e+12", "log10_rate_constant_per_s": {"rev-vdW-DF2": [-4.1, -1.2, 0.9], "r²SCAN+rVV10": [-4.9, -1.8, 0.3], "optB88-vdW": [-3.0, -0.3, 1.7], "RPBE": [-2.1, 0.5, 2.3], "range": [2.8, 2.3, 2.0], "range_without_RPBE": [1.9, 1.5, 1.4]}}, "from_the_gas": {"about": "Of an ideal gas that is trapped at every collision, and then either leaves or takes this step, on 15 sites a nm².", "collisions_per_site_and_s_at_10_Pa": [4900.0, 4500.0, 4100.0], "log10_chance_per_collision": {"rev-vdW-DF2": [-2.2, -2.5, -2.7], "r²SCAN+rVV10": [-3.2, -3.3, -3.4], "optB88-vdW": [-2.2, -2.5, -2.7], "RPBE": [-12.7, -11.2, -10.1], "range": [10.5, 8.7, 7.4], "range_without_RPBE": [1.0, 0.8, 0.7]}}}, "in_rev-vdW-DF2": {"apart": {"SiHBr3*": "no bond to the slab", "Br*": "Br to 1 Nb and 1 Si", "SiHBr2*": "Si to 2 Nb and 1 Si; H to 1 Nb"}, "along_the_path": {"before": {"eV_against_the_top_on_the_structures_mesh": -0.18, "parting_Si2–Br5_Å": 2.27, "bonded": "Br to 1 Nb"}, "top": {"eV_against_the_top_on_the_structures_mesh": 0.0, "parting_Si2–Br5_Å": 2.38, "bonded": "Br to 1 Nb"}, "after": {"eV_against_the_top_on_the_structures_mesh": -0.86, "parting_Si2–Br5_Å": 3.24, "bonded": "Si to 1 Nb and 1 Si; Br to 1 Si; Br to 1 Nb and 1 Si"}}, "at_the_top": {"bonds_to_the_slab_Å": {"Br5–Nb(s)": [2.85]}, "own_bonds_Å": {"Br1–Si2": 2.24, "Si2–H3": 1.5, "Si2–Br4": 2.26, "Si2–Br5": 2.38}, "bader_charge_e": -0.24, "bader_charges_e": {"Br1": -0.64, "Si2": 2.18, "H3": -0.59, "Br4": -0.62, "Br5": -0.57}, "work_function_eV": {"clean": 4.98, "with_it": 5.08}, "d_band_centre_of_the_bonded_atoms_when_clean_eV": 0.64, "largest_move_of_a_slab_atom_Å": 0.13, "wavenumbers_cm-1": "67i 16 30 31 48 89 94 106 135 235 337 401 641 704 1960", "structure_Å": "Br1 0.00 0.00 3.75; Si2 1.66 0.02 2.24; H3 1.27 -1.11 1.32; Br4 3.55 -0.72 3.23; Br5 2.08 2.35 2.18; Nb(s) 1.96 1.85 -0.63"}}, "notes": ["SiHBr3* is taken as it lands from the gas, with no full bond from its Si to the slab. A form with one may be much lower, and may be the one in which it lands on another face.", "Past the top further bonds part, to give SiHBr* + 2 Br*, so the path doesn't end at the equation's products, and any backward rate follows only from detailed balance.", "In RPBE the reactant lies above the free molecule at this structure, so that method's rates here mean little."], "run_times": ["a search for a fragment's poses with the learned potential PET-MAD (92 atoms): 669 s on 16 vCPUs (Intel Xeon).", "a search for a step's saddles with the learned potential PET-MAD (92 atoms): 2,964 s on 16 vCPUs (AMD EPYC).", "rev-vdW-DF2 search for a saddle and its ends in our DFT code, with the learned potential PET-MAD choosing the steps, 2 runs (92 atoms): 710 to 3,236 s each on 16 vCPUs (AMD EPYC).", "rev-vdW-DF2 relaxation of a slab in our DFT code (87 atoms): 33 s on 16 vCPUs (AMD EPYC).", "rev-vdW-DF2 single point on a slab in our DFT code, with a search for lower electronic states, 3 runs (87 to 92 atoms): 16 to 320 s each on 16 vCPUs (AMD EPYC, Intel Xeon).", "r²SCAN+rVV10 single point on a slab in our DFT code, with a search for lower electronic states, 2 runs (87 to 92 atoms): 89 to 223 s each on 16 vCPUs (AMD EPYC, Intel Xeon).", "optB88-vdW single point on a slab in our DFT code, with a search for lower electronic states, 2 runs (87 to 92 atoms): 46 to 48 s each on 16 vCPUs (AMD EPYC).", "RPBE single point on a slab in our DFT code, with a search for lower electronic states, 2 runs (87 to 92 atoms): 24 to 41 s each on 16 vCPUs (AMD EPYC).", "searches for saddles and their ends with a learned potential, and not DFT (92 atoms): 6 s on one shared H100.", "rev-vdW-DF2 relaxation of a held top in our DFT code, with the learned potential PET-MAD choosing the steps (92 atoms): 262 s on 16 vCPUs (Intel Xeon).", "rev-vdW-DF2 force constants of an adsorbate by finite differences in our DFT code (92 atoms): 327 s on 16 vCPUs (AMD EPYC)."]}